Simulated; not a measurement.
{"formula": "Fr2Na3Cl5", "space_group": "Immm", "property": "spin–orbit splittings at the band edges", "method": {"name": "r²SCAN with spin–orbit coupling", "program": "dft", "known_error": "In our tests on 11 semiconductors with no atom heavier than tellurium, r²SCAN's split-off energies were typically 5% under the measured ones (in Carrier and Wei, arXiv:cond-mat/0403409), while its gaps are usually too narrow, and its spin splittings have had only one test against measurement (Sakano et al., arXiv:1205.3005)."}, "notes": ["The bands, and so the gap, were made self-consistent with spin–orbit coupling, with no atom moved.", "The crystal has an inversion, which with time reversal keeps every level twofold, so no band's spins are split.", "The remaining notes are on the crystal's structure and ground state.", "Nearly all the compounds of Fr from which the hull is built are copies of like elements' compounds, so a missing competing phase is likelier than usual.", "The gap of a halide in r²SCAN+rVV10 is typically 25 to 35% too narrow, by our tests."], "values": {"r²SCAN_gap_without_the_coupling_eV": 4.86, "r²SCAN_gap_with_the_coupling_eV": 4.78, "valence_top_at": "Γ", "conduction_bottom_at": "Γ", "valence_spin_splitting_meV": 0, "valence_spin_splitting_coefficient_α_eV_Å": 0, "conduction_spin_splitting_meV": 0, "conduction_spin_splitting_coefficient_α_eV_Å": 0}, "structure": {"cell": {"a": 4.581, "b": 5.508, "c": 24.88}, "sites": [["Fr", "4i", 0, 0, 0.3885], ["Na", "2a", 0, 0, 0], ["Na", "4i", 0, 0, 0.2159], ["Cl", "2d", 0.5, 0, 0.5], ["Cl", "4i", 0, 0, 0.108], ["Cl", "4j", 0.5, 0, 0.2742]], "relaxed_in": "r²SCAN+rVV10", "starting_structure": "a guess, made by putting other elements into another crystal's structure, with its cell estimated from like compounds, by learned potentials and a fit to DFT's volumes"}, "ground_state": {"method": "r²SCAN+rVV10", "program": "dft", "energy_above_hull_meV_per_atom": 63, "magnetic_order": "none"}, "notes_on_the_results": {"notes": ["Without the coupling, neither edge is a threefold level that lies clear of the other bands, so no split-off energy is given."]}, "run_times": {"this_property": ["r²SCAN single point, 2 runs (10 atoms): 19 s (35 k-points) and 25 s (128 k-points) on 4 vCPUs (Intel Xeon).", "r²SCAN single point with band energies, 2 runs (10 atoms, 35 k-points): 22 s (bands at 16 k-points) and 43 s (bands at 50 k-points) on 4 vCPUs (Intel Xeon).", "r²SCAN+SOC single point with band energies (10 atoms, 35 k-points, with a search for the band edges over many further k-points): 3.9 min on 16 vCPUs (Intel Xeon).", "Together these used 69 vCPU-minutes."]}}